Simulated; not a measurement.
{"formula": "K2NaGaO3", "space_group": "Cmme", "property": "relaxed structure and formation energy", "method": {"name": "r²SCAN", "program": "dft", "known_error": "On oxides and halides in our tests, it missed measured formation enthalpies by 0.07 eV per atom and volumes by 1% on average. Its competing phases and elements may have used any of our builds. Put on one zero, their energies agreed within 0.13 meV per atom in nine of ten, but about one magnetic run in fifty ended in another state."}, "notes": ["A learned potential took the relaxation's first steps, and DFT finished it. No distortion of lower symmetry was looked for, except any that an order of spins or orbitals brings, so the crystal may be unstable against one.", "The hull is built from a list of measured and predicted phases of these elements, in the same method. Most of those were relaxed by a learned potential and then loosely by DFT, which in a few left the potential's cell as it was.", "A label such as K1 counts that element's sites, in the structure's order.", "The formation energy is relative to bcc K, bcc Na, α-Ga and O₂ molecules.", "Our list of phases has no other structure of this formula, so none was compared.", "The gap in r²SCAN is typically 20 to 30% too narrow, by our tests."], "structure": {"cell": {"a": 6.112, "b": 10.986, "c": 6.635}, "sites": [["K", "4a", 0.25, 0, 0], ["K", "4g", 0, 0.25, 0.3442], ["Na", "4b", 0.25, 0, 0.5], ["Ga", "4g", 0, 0.25, 0.8333], ["O", "4e", 0.25, 0.25, 0], ["O", "8m", 0, 0.1081, 0.6885]], "relaxed_in": "r²SCAN", "before_relaxation": {"source": "a calculated one, made by putting other elements into a structure from the Materials Project or the Crystallography Open Database and relaxing it with the learned potential PET-OMat", "space_group": "Cmme", "cell": {"a": 6.271, "b": 11.133, "c": 6.69}, "sites": [["K", "4a", 0.25, 0, 0], ["K", "4g", 0, 0.25, 0.3422], ["Na", "4b", 0.25, 0, 0.5], ["Ga", "4g", 0, 0.25, 0.8327], ["O", "4e", 0.25, 0.25, 0], ["O", "8m", 0, 0.1075, 0.6887]]}}, "values": {"formation_energy_eV_per_atom": -1.801, "energy_above_hull_meV_per_atom": 0, "cohesive_energy_eV_per_atom": 3.82, "band_gap_eV": 3.35, "gap_is_direct": false, "least_direct_gap_eV": 3.39, "density_g_per_cm3": 3.26, "volume_Å3_per_atom": 15.91, "magnetic_order": "none", "dimensions_of_bonding": 3, "is_polar": false, "nearest_neighbours_Å": {"Ga–O": 1.83, "Na–O": 2.3, "K–O": 2.75}, "neighbours": {"K1": "6 O (2 at 2.75 and 4 at 2.83 Å)", "K2": "4 O (2 at 2.75 and 2 at 2.77 Å) [KO₄, with angles of 68, 69 and 133°; 4 more O at 3.44 Å]", "Na": "4 O at 2.30 Å [NaO₄ tetrahedron, angles 97 to 118°]", "Ga": "4 O (2 at 1.83 and 2 at 1.89 Å) [GaO₄ tetrahedron, angles 108 to 117°]", "O1": "2 Ga at 1.89 Å (180° apart) and 4 K at 2.75 Å", "O2": "1 Ga at 1.83 Å, 2 Na at 2.30 Å and 3 K (1 at 2.77 and 2 at 2.83 Å)"}, "shortest_distances_of_other_pairs_Å": {"K–K": 3.06, "Na–Na": 3.06, "K–Ga": 3.24, "K–Na": 3.31, "Ga–Ga": 3.77, "Na–Ga": 3.84}, "lowest_mixture_of_other_formulas": [{"formula": "K3GaO3", "space_group": "C2/m", "share_of_atoms": 0.5, "formation_energy_eV_per_atom": -1.777, "structure_is_from": "the Materials Project"}, {"formula": "KNa2GaO3", "space_group": "Pnma", "share_of_atoms": 0.5, "formation_energy_eV_per_atom": -1.821, "structure_is_from": "the Materials Project"}], "energy_above_that_mixture_meV_per_atom": -2}, "notes_on_the_results": {"notes": ["Through its 4 O, Na shares edges with 2 Na, and corners with 4 Ga. Through its 4 O, Ga shares corners with 4 Na and 2 Ga (Ga–O–Ga 180°). That count leaves out K.", "The relaxed crystal is itself among the listed phases, one from OQMD.", "No moments survive from a start with parallel spins.", "The band gap is indirect, from the zone-boundary point k = (0, 1, 0.5) to Γ. The least direct gap lies at Γ. Here k is in the reciprocal axes of the conventional cell."]}, "run_times": {"relaxation_and_ground_state": ["The learned potential PET-MAD, first guess at the structure, which DFT may not use (14 atoms): 11 s on 4 vCPUs (Intel Xeon).", "r²SCAN single point, 2 runs (14 atoms): 11 s (48 k-points, spin-polarised) and 20 s (180 k-points) on 4 vCPUs.", "r²SCAN relaxation (14 atoms, 48 k-points, 5 steps): 18 s on 4 vCPUs (Intel Xeon).", "r²SCAN single point with band energies, 2 runs (14 atoms, 48 k-points): 9 s (bands at 64 k-points) and 9 s (bands at 8 k-points) on 4 vCPUs.", "Together these used 5.2 vCPU-minutes."]}}